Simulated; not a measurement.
{"formula": "Ag3TaF8", "space_group": "C2/c", "property": "refractive index and optical absorption", "method": {"name": "r²SCAN by independent particles, moved to HSE06's gap, without excitons, local fields, phonons or spin–orbit coupling", "program": "dft", "known_error": "In our tests on 54 crystals with direct gaps over 1.2 eV, it missed the refractive index measured below the gap by 3% on average, while Abbe numbers were about a quarter too high, and absorption near the edge was often only half the measured."}, "notes": ["The onsets rest on HSE06's gap, which is too narrow in such halides, and leave out excitons, which lower a real edge and so take back part of that error. In our tests on five, that gap lay from 1.5 eV under the measured edge of absorption to 0.3 above it.", "The remaining notes are on the crystal's structure and ground state.", "r²SCAN puts Cu's and Ag's filled d levels too high, so such a compound's gap is typically 1 to 2 eV too narrow, and can close."], "caution": "Some of these results are doubtful; see the notes after them.", "values": {"refractive_index_at_long_wavelengths": 1.68, "electronic_permittivity": 2.83, "refractive_index_at_589_nm": 1.7, "refractive_index_at_589_nm_by_polarisation": {"along b": 1.69, "at 56° from c": 1.7, "at 29° from a": 1.71}, "birefringence_at_long_wavelengths": 0.017, "birefringence_at_589_nm": 0.018, "abbe_number": 48, "onset_of_direct_absorption_at_1_per_μm_eV": 4.98, "onset_above_band_gap_eV": 0.78, "onset_of_direct_absorption_at_10_per_μm_eV": 5.46, "direct_absorption_at_589_nm_per_μm": 0, "efficiency_of_an_ideal_solar_cell_0.5_μm_thick_by_direct_absorption_percent": 0.0}, "structure": {"cell": {"a": 11.876, "b": 5.303, "c": 11.787, "beta": 117.79}, "sites": [["Ag", "4c", 0.25, 0.25, 0], ["Ag", "8f", 0.1394, 0.2176, 0.5912], ["Ta", "4e", 0, 0.3478, 0.25], ["F", "8f", 0.0501, 0.4404, 0.9104], ["F", "8f", 0.0659, 0.1473, 0.1534], ["F", "8f", 0.1501, 0.1544, 0.384], ["F", "8f", 0.1532, 0.4434, 0.7778]], "relaxed_in": "r²SCAN", "starting_structure": "a guess, made by putting other elements into another crystal's structure, and relaxing or resizing it with learned potentials"}, "ground_state": {"method": "r²SCAN", "program": "dft", "energy_above_hull_meV_per_atom": 0, "magnetic_order": "none"}, "notes_on_the_results": {"notes": ["Every transition is moved up by 1.53 eV, which makes the least direct gap 4.20 eV, as in HSE06. That is also its band gap.", "The transition across r²SCAN's least direct gap, at Γ, is forbidden or nearly so: its Kane energy 2|p|²/m is under 0.01 eV. The first transition at that point whose mean Kane energy is 1 eV or more lies 3.06 eV higher.", "Direct absorption that is under 1 per μm, but can still matter in a thick piece, begins at the least direct gap of 4.20 eV.", "Some polarisation reaches 1 per μm at 4.88 eV, and at 5.02 eV all of them do, a spread of 0.13 eV. The first polarisation lies at 46° from c and the last along b, 90° apart.", "Up to 11 eV, the mean ε₂, smoothed by 0.1 eV, has peaks of 0.82 at 5.6 eV, 2.3 at 8.4 eV and 2.4 at 9.1 eV.", "Spin–orbit coupling, which is left out, narrows the least direct gap by 0.07 eV, and may move the onsets by as much."]}, "run_times": {"this_property": ["HSE06 single point with band energies (24 atoms, 30 k-points, bands at 4 k-points): 36 s on 16 vCPUs (AMD EPYC).", "r²SCAN single point with independent-particle optics (24 atoms, 64 k-points, 207 bands, k·p interpolation between the k-points): 1.9 min on 4 vCPUs (AMD EPYC).", "r²SCAN single point with independent-particle optics (24 atoms, 64 k-points, 1 k-point for the optics, 48 empty bands): 35 s on 4 vCPUs (AMD EPYC).", "Together these used 19 vCPU-minutes."]}}